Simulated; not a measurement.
{"film": "amorphous In–Zn oxide (In:Zn = 5:1)", "defect": "one N in place of an O", "method": "Plane-wave PAW DFT in our DFT code, at the one k-point (¼, ¼, ¼) and at the film's own fixed lattice. r²SCAN found the structures, with the middle of a smooth cutoff at 330 eV in the searches and then at 540 eV. HSE06, DD-PBE0 and HISS are single points at those structures, at 510 eV. DD-PBE0 has 1/ε∞ = 0.244 of exact exchange, by the film's calculated ε∞, and HISS is a double range-separated hybrid. An even number of electrons was relaxed without spin, and then tested for a lower magnetic state in r²SCAN, but not in the hybrids. \"HSE06, relaxed\" is no single point, but has each structure converged again in HSE06. At each charge DFT relaxed starting structures about the site. Where a first round of those gave a form of the wanted sort, with an even number of electrons, a learned potential proposed more. The lowest form of that sort was taken, which needn't be the lowest in the cell. Where hops were searched, it then settled, step by step, into any lower minimum that it reaches with its charge kept, either over less than 0.2 eV or, if that minimum is no hop away, by a way no higher than its lowest hop. The film wasn't annealed about it. At −1 it's the ion N³⁻ at the chosen O's site, or within 2.5 Å of it. At 0 that N has one hole, and at +1 it's bonded to a neighbouring O, wherever the two then lie. A lone N with two holes, or one that is bonded to several O, wasn't searched. A single hole counts as trapped if two atoms have at least 0.45 of its spin in r²SCAN, by Hirshfeld's moments. r²SCAN tends to spread a hole, and to distort the film too little about it. It may find none where a hybrid would, and the hybrids' single points may bind one too weakly. That, or a missed form, would make the correlation energy U too low. A formation energy has the Fermi level at the same method's conduction edge, counts N from ½N₂ and O from ½O₂ at rest, and has Kumagai and Oba's correction for a charge's images. A level (q/q′) is the Fermi level at which those charges' lowest forms tie. Unless they say otherwise, levels are counted from the same method's conduction edge in the perfect cell, with its atoms at rest, so a positive one is in the band. The valence edge is that cell's highest filled level, and a level under it means that the holes would rather be in the band. Two charges' forms may lie at different places, and what is calculated from both then includes the energy of that move. A site that has no such form, as one that traps nothing, has no value. Two sites that lead to one form count once. Each quantity is over the sites that have it in all the methods shown, if there are at least four, and a method that lacks over a fifth of its sites isn't shown. Any groups are by the metals about the defect's anion, or for a level or a filling about the O that was taken out.", "film's_making": "The film is modelled by 7 cubic, periodic and stoichiometric cells of 174 atoms, with no surface and no hydrogen of their own. A learned potential cooled each from a melt, at 30 K/ps from 1,900 to 700 K, at no pressure. Most compositions were cooled more slowly, but those like this one then tend to crystallise. 1 more of this film's cells was dropped for beginning to crystallise. r²SCAN relaxed the cells to zero pressure, though a cube keeps a shear stress of about 1 GPa, and aged them: it put a vacancy (neutral, and +2) or a proton at each O, or a hydride beside each metal atom, relaxed, undid that and relaxed again, and kept any form that was over 0.04 eV lower with no O–O or metal–metal bond. A wider search can still find lower ones. A sputtered or ALD film isn't made so, and its structure may differ.", "known_errors": {"levels": "At 30 sites of ten such defects in three compositions, r²SCAN's search was repeated with up to twice the starts and other random shakes. Of their 55 forms, 51 kept their energy within 0.05 eV. The other four differed by 0.3 to 0.5 eV (20 to 35% of r²SCAN's mean gap), two each way, so a search can miss a lower form. In cells four times as large, relaxed again in r²SCAN at the lower cutoff and with no new search, 55 formation energies moved by 0.13 eV, and 39 levels by 0.12 (root mean squares; both about 9% of that gap). Those of charged added O, of two holes and of two trapped electrons moved by up to 0.5. At the same structures, 16 r²SCAN levels differed in VASP by 0.04 eV, and 47 formation energies by 0.08 (root mean squares; 3 and 6% of that gap). From each method's conduction edge, 27 two-electron levels of added O, and of N, F or Cl in an O's place, lay on average 0.60 eV higher in r²SCAN than in the RPA with G₀W₀'s edge, and 0.42 higher in HSE06 (20 and 14% of G₀W₀'s gap). DD-PBE0's and HISS's differed from the RPA's by 2 and 4% of it (root mean squares)."}, "lab_check": {"levels": "No energy or level of this defect in an amorphous film was compared with a measurement, so those and their trends with composition are unchecked. In crystals, the enthalpies of making Zn₃N₂, GaN and InN from their metals' oxides and N₂, with O₂ given off, were compared with measured ones, at 298 K and with r²SCAN's harmonic modes. HSE06's were 8% too low (0.39 eV for each N; a root mean square), which misses our bar of 0.2 eV, DD-PBE0's 8%, r²SCAN's 6% and HISS's 3%. HSE06's changes between metals were off by 22% of the measured changes, within our bar of 50%. In crystalline ZnO, the (0/−1) level's depth under the conduction edge was compared with a measured optical threshold. HSE06's was 45% too shallow (0.95 eV), which misses our bar of 0.3 eV, r²SCAN's 72%, DD-PBE0's 30% and HISS's 27%, though a threshold can overstate a level's depth. There HSE06 puts most of the neutral form's hole on N, as is observed. The level's change between oxides is unchecked. HSE06's gap of amorphous InGaZnO₄ is 21% under measured ones, and DD-PBE0's and HISS's are 8 to 9% over."}, "density_g/cm³": 6.63, "sites": "14 in 7 cells, each an O that was chosen at random, apart from its cell's others", "of_which_are_in_a_lower_form_of_their_cell,_to_which_the_defect_led,_and_needn't_be_typical": 3, "mean_gap_eV": {"r²SCAN": 0.86, "HSE06": 1.87, "DD-PBE0": 2.5, "HISS": 2.77, "HSE06, relaxed": 1.95}, "sites_with_a_form_from_r²SCAN's_search,_by_charge": {"+1": 14, "0": 14, "−1": 14}, "sites_with_both_even_charges,_by_the_stablest_at_the_conduction_edge": {"r²SCAN": {"−1": 6, "+1": 5}, "HSE06": {"−1": 7, "+1": 5, "0": 2}, "DD-PBE0": {"−1": 12, "0": 2}, "HSE06, relaxed": {"−1": 7, "+1": 4}}, "the formation energy at charge +1, in eV": {"sites": 12, "least": {"r²SCAN": 4.11, "HSE06": 4.18, "DD-PBE0": 4.47, "HSE06, relaxed": 4.21}, "most": {"r²SCAN": 5.38, "HSE06": 5.46, "DD-PBE0": 5.75, "HISS": 6.18, "HSE06, relaxed": 5.47}}, "the formation energy at charge 0, in eV": {"sites": 14, "mean": {"r²SCAN": 4.61, "DD-PBE0": 4.68, "HISS": 4.78, "HSE06, relaxed": 4.68}, "standard_deviation": {"r²SCAN": 0.21, "HSE06": 0.23, "DD-PBE0": 0.23, "HISS": 0.27, "HSE06, relaxed": 0.23}, "least": {"r²SCAN": 4.29, "HSE06": 4.37, "DD-PBE0": 4.37, "HISS": 4.4, "HSE06, relaxed": 4.39}, "most": {"r²SCAN": 4.99, "HSE06": 5.06, "DD-PBE0": 5.07, "HISS": 5.22, "HSE06, relaxed": 5.05}}, "the formation energy at charge −1, in eV": {"sites": 14, "mean": {"r²SCAN": 4.65, "HSE06": 4.46, "DD-PBE0": 4.19, "HISS": 4.3, "HSE06, relaxed": 4.41}, "standard_deviation": {"r²SCAN": 0.27, "DD-PBE0": 0.3, "HSE06, relaxed": 0.3}, "least": {"r²SCAN": 4.07, "HSE06": 3.89, "DD-PBE0": 3.62, "HISS": 3.71, "HSE06, relaxed": 3.82}, "most": {"r²SCAN": 5.07, "HSE06": 4.87, "DD-PBE0": 4.61, "HISS": 4.89, "HSE06, relaxed": 4.81}, "HSE06's_mean_by_the_metals": {"In2Zn2": "4.58 at 3 sites", "In4": "4.45 at 5 sites"}}, "the energy of filling the same site's vacancy from ½N₂, from charge +2 to −1, with electrons at the conduction edge, in eV": {"sites": 10, "mean": {"r²SCAN": 2.47, "HSE06": 2.18, "DD-PBE0": 1.34, "HISS": 0.94, "HSE06, relaxed": 2.06}, "standard_deviation": {"HSE06": 0.55, "DD-PBE0": 0.55, "HISS": 0.65, "HSE06, relaxed": 0.54}, "least": {"r²SCAN": 1.99, "HSE06": 1.66, "DD-PBE0": 0.83, "HSE06, relaxed": 1.57}, "most": {"r²SCAN": 3.63, "HSE06": 3.44, "DD-PBE0": 2.6, "HISS": 2.39, "HSE06, relaxed": 3.31}, "note": "Those that have it needn't be typical."}, "the energy of filling the same site's vacancy from ½N₂, from charge 0 to −1, with electrons at the conduction edge, in eV": {"sites": 10, "mean": {"r²SCAN": 1.3, "HSE06": 1.27, "DD-PBE0": 0.99, "HISS": 0.58, "HSE06, relaxed": 1.23}, "standard_deviation": {"r²SCAN": 0.67, "HSE06": 0.75, "DD-PBE0": 0.75, "HISS": 0.91, "HSE06, relaxed": 0.74}, "least": {"HSE06": 0.38, "HISS": -0.5}, "most": {"r²SCAN": 2.69, "HSE06": 2.74, "DD-PBE0": 2.47, "HISS": 2.28, "HSE06, relaxed": 2.7}, "note": "Those that have it needn't be typical."}}